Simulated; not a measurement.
{"step": "Ir(CH3CH(CH2)CH3)(CO)3* → Ir(CH3C(CH2)CH3)(CO)3* + H*", "abbreviations": {"CH3CH(CH2)CH3": "isobutyl, C4H9"}, "face": "IrAl(110)", "about": "Part of a network of reactions for the thermal atomic layer deposition of IrAl on itself. The slab was cut from the crystal at rev-vdW-DF2's lattice (a = 3.006 Å), and is 6.5 Å thick, with its lowest 50% of atoms held and Al and Ir outermost. In rev-vdW-DF2 it had the lowest surface energy, by only 1 to 3%, of 8 endings of 5 low-index faces that aren't polar, each in its smallest cell, at chemical potentials midway between those of the film's equilibria with its two neighbouring solids. In rev-vdW-DF2's tests of this slab with Cl, CO and an adatom, a finer k-mesh than the energies' moved an energy of adsorption by up to 0.04 eV (2.2%), a wider cell (where the site was the same) by 0.02 eV (1.0%), and more held layers by 0.08 eV (4.1%), where the percentages are of those energies' mean size.", "method": "Plane-wave PAW DFT in our DFT code. rev-vdW-DF2 made the structures and vibrations, from starts that learned potentials proposed, and r²SCAN+rVV10, optB88-vdW and RPBE are single points on those structures. optB88-vdW is close kin to rev-vdW-DF2, so their agreement shows little, and RPBE has no dispersion, so it binds large fragments too weakly. A star marks what is adsorbed. Each fragment is alone in its cell on a clean face, where a film that grows is crowded and rough. Energies are electronic, with no zero-point energy unless they say so. The slab is Al56Ir56, with its lowest 56 atoms held, in a cell of 1.79 nm² by 25 Å, with a dipole correction. Its k-mesh is 2×2 shifted for structures and 2×2 shifted for energies, which are extrapolated from a Gaussian smearing of 0.2 eV. Each energy had a search for lower electronic states. rev-vdW-DF2's also tested for a magnet, and the other methods have spin only where it found one. Wavenumbers are with the slab held still, so by the reduced mass the stretch of a bond to one of its atoms is too low, by up to about half where that atom is much the lighter. Reactants and products are each at their lowest found, and apart, from runs that aren't among those timed here. Atoms count as bonded within 1.22 times the sum of their covalent radii plus 0.1 Å, and hollows of different stacking aren't told apart.", "search": "The learned potential PET-MAD began 18 scans and 40 guesses with the bonds half made, and refined the lowest, which it also tried at 24 other places. Another learned potential climbed from 32 copies of the lowest tops. DFT tried 3 of the lowest paths, and a lower one may exist. Moves between sites and conformers are taken to be faster than the step. One calculator jumped between all these structures, which is the likely cause of any warning on its trajectory's energy.", "known_errors": ["Against 15 barriers of small molecules on Ru, Rh, Ir and NiAl, derived from measurements (three are those of functionals that match molecular beams, one of them RPBE), the mean absolute error was 0.41 eV (46% of the mean size) in rev-vdW-DF2, 0.50 (55%) in r²SCAN+rVV10, 0.35 (39%) in optB88-vdW and 0.16 (18%) in RPBE. On average rev-vdW-DF2 put the 7 from the gas 0.56 eV (77%) too low, the 5 splittings on the surface 0.29 eV (31%) too low and the 3 recombinations 0.28 eV (22%) too high. In rev-vdW-DF2, 29 differences between them of over 0.2 eV (0.87 on average) were 58% off, and 86% had the right sign. So rev-vdW-DF2 missed our pass mark (0.2 eV and 25%, with differences under 50% off and 85% right in sign). RPBE met it. Trends between faces are barely tested. No measured case had a halogen, a precursor or a large ligand, or was on Mo or a silicide.", "In all 26 whole reactions that were checked against tabulated enthalpies (of metal halides, carbonyls and RuO₄), all four methods put the way from the gaseous precursor to the film too far uphill, by a mean 1.6 to 1.9 eV a molecule (47% to 57% of the mean size). Their spread doesn't show this error, and how it's shared among the steps is unknown.", "A random 162 steps were searched again on PET-MAD alone, about three times as hard and from another seed. In rev-vdW-DF2 its top was over 0.1 eV lower (about 14% of a typical barrier) in 24, and that much higher in 11. Only 10 of the lower ones were converged saddles that lead to the products, and those were at most 0.5 eV lower.", "As a test of the program alone, VASP made r²SCAN+rVV10 single points on the same structures for 1099 steps of smaller fragments without spin. Its barriers differed from our DFT code's by a mean 0.004 eV (0.6% of their mean size), and by at most 0.03."], "outcome": "The top is a saddle that was converged on DFT's forces, with a negative curvature along its mode. DFT relaxations from its two sides gave the structures before and after it. Those could stop at 0.05 eV/Å, so either may be a shelf and no true minimum.", "top_above_the_reactants_eV": {"rev-vdW-DF2": 0.62, "r²SCAN+rVV10": 0.74, "optB88-vdW": 0.66, "RPBE": 0.72, "range": "0.12 eV, 18% of their mean size (0.12 eV without RPBE)"}, "reaction_energy_eV": {"rev-vdW-DF2": -0.18, "r²SCAN+rVV10": -0.17, "optB88-vdW": -0.14, "RPBE": -0.01, "range": "0.17 eV, 136% of their mean size (0.04 eV without RPBE)", "signs": "too near zero to tell"}, "rates": {"about": "By transition-state theory, at kT/h over the highest in free energy of the top and the two sides, with no tunnelling, diffusion or count of equivalent paths. Where two fragments meet, a constant is per site, and is to be multiplied by both coverages. The adsorbate's atoms vibrate harmonically on a rigid slab, with imaginary modes and those under 50 cm⁻¹ raised to that, which understates the entropy of what is loosely bound.", "°C": [200, 300, 400], "forward": {"rev-vdW-DF2_zero_point_change_to_the_top_eV": -0.16, "rev-vdW-DF2_prefactor_over_the_top_at_300_°C_per_s": "9.0e+12", "log10_rate_constant_per_s": {"rev-vdW-DF2": [7.9, 8.9, 9.5], "r²SCAN+rVV10": [6.7, 7.8, 8.7], "optB88-vdW": [7.6, 8.6, 9.3], "RPBE": [6.8, 8.0, 8.8], "range": [1.2, 1.1, 0.8], "range_without_RPBE": [1.2, 1.1, 0.8]}}, "backward": {"rev-vdW-DF2_zero_point_change_to_the_top_eV": -0.03, "rev-vdW-DF2_prefactor_over_the_top_at_300_°C_per_s": "1.8e+12", "log10_rate_constant_per_s": {"rev-vdW-DF2": [4.0, 5.4, 6.4], "r²SCAN+rVV10": [2.9, 4.5, 5.6], "optB88-vdW": [4.1, 5.6, 6.5], "RPBE": [4.7, 6.1, 7.0], "range": [1.8, 1.6, 1.4], "range_without_RPBE": [1.2, 1.1, 0.9]}}}, "in_rev-vdW-DF2": {"apart": {"Ir(CH3CH(CH2)CH3)(CO)3*": "Ir to 1 Al and 2 Ir; C to 1 Ir (×2)", "Ir(CH3C(CH2)CH3)(CO)3*": "Ir to 2 Al and 2 Ir; C to 1 Ir (×2)", "H*": "H to 1 Ir"}, "along_the_path": {"before": {"eV_against_the_top_on_the_structures_mesh": -0.32, "parting_C5–H6_Å": 1.11, "bonded": "Ir to 2 Al and 2 Ir; C to 1 Ir (×2)"}, "top": {"eV_against_the_top_on_the_structures_mesh": 0.0, "parting_C5–H6_Å": 1.55, "bonded": "Ir to 2 Al and 2 Ir; H to 1 Ir; C to 1 Ir (×2)"}, "after": {"eV_against_the_top_on_the_structures_mesh": -0.75, "parting_C5–H6_Å": 3.48, "bonded": "Ir to 2 Al and 2 Ir; H to 1 Ir; C to 1 Ir (×2)"}}, "at_the_top": {"bonds_to_the_slab_Å": {"Ir1–Al(s)": [2.47, 2.6], "Ir1–Ir(s)": [2.84, 2.86], "H6–Ir(s)": [1.76], "C15–Ir(s)": [2.02], "C17–Ir(s)": [2.02]}, "own_bonds_Å": {"Ir1–C2": 2.41, "C2–C5": 1.44, "C5–C7": 1.51, "C5–C11": 1.51, "Ir1–C15": 2.13, "C15–O16": 1.18, "Ir1–C17": 2.11, "C17–O18": 1.19, "Ir1–C19": 1.9, "C19–O20": 1.15}, "bader_charge_e": -1.1, "bader_charges_e": {"Ir1": -0.34, "C2": -0.12, "C5": -0.01, "C7": -0.0, "C11": 0.03, "C15": 0.8, "O16": -1.11, "C17": 0.79, "O18": -1.12, "C19": 0.97, "O20": -1.1}, "work_function_eV": {"clean": 5.18, "with_it": 5.06}, "d_band_centre_of_the_bonded_atoms_when_clean_eV": -1.7, "largest_move_of_a_slab_atom_Å": 0.21, "wavenumbers_cm-1": "621i 46 54 62 68 76 84 98 107 121 136 167 186 201 223 251 271 314 345 384 387 393 402 414 444 458 481 507 522 635 730 777 846 877 912 926 977 1014 1033 1178 1254 1329 1336 1355 1414 1418 1424 1441 1451 1776 1801 2002 2893 2924 2959 2970 2997 3009 3047 3095", "structure_Å": "Ir1 0.00 0.00 1.81; C2 1.24 1.41 3.32; H3 0.40 1.42 4.02; H4 2.00 0.66 3.53; C5 1.75 2.71 3.00; H6 1.58 3.00 1.49; C7 3.25 2.86 3.05; H8 3.59 3.80 2.59; H9 3.77 2.00 2.58; H10 3.57 2.87 4.11; C11 0.99 3.92 3.51; H12 -0.09 3.85 3.31; H13 1.38 4.85 3.08; H14 1.12 3.97 4.60; C15 1.52 -1.48 1.95; O16 2.14 -1.87 2.88; C17 -1.29 1.67 1.93; O18 -1.86 2.19 2.83; C19 -0.96 -0.92 3.16; O20 -1.57 -1.50 3.95; Al(s) 1.45 0.99 -0.11; Al(s) -1.26 -0.94 -0.10; Ir(s) -1.13 1.80 -0.08; Ir(s) 1.38 -1.69 -0.05; Ir(s) 1.34 3.57 -0.16"}}, "notes": ["Whatever has over nine atoms other than H is in a wider cell than the rest. Each energy is taken against its own cell's clean slab.", "Past the top further bonds part, to give Ir(CO)3* + CH3C(CH2)CH3* + H*, so the path doesn't end at the equation's products, and any backward rate follows only from detailed balance."], "run_times": ["a search for a fragment's poses with the learned potential PET-MAD (132 atoms): 1,326 s on 16 vCPUs (Intel Xeon).", "a search for a step's saddles with the learned potential PET-MAD (132 atoms): 1,282 s on 16 vCPUs (Intel Xeon).", "rev-vdW-DF2 search for a saddle and its ends in our DFT code, with the learned potential PET-MAD choosing the steps, 2 runs (132 atoms): 1,516 to 2,164 s each on 16 vCPUs (AMD EPYC).", "rev-vdW-DF2 relaxation of a slab in our DFT code (112 atoms): 81 s on 16 vCPUs (AMD EPYC).", "rev-vdW-DF2 single point on a slab in our DFT code, with a search for lower electronic states, 3 runs (112 to 132 atoms): 57 to 543 s each on 16 vCPUs (AMD EPYC).", "r²SCAN+rVV10 single point on a slab in our DFT code, with a search for lower electronic states, 2 runs (112 to 132 atoms): 245 to 722 s each on 16 vCPUs (AMD EPYC, Intel Xeon).", "optB88-vdW single point on a slab in our DFT code, with a search for lower electronic states, 2 runs (112 to 132 atoms): 56 to 75 s each on 16 vCPUs (AMD EPYC).", "RPBE single point on a slab in our DFT code, with a search for lower electronic states, 2 runs (112 to 132 atoms): 40 to 50 s each on 16 vCPUs (AMD EPYC).", "searches for saddles and their ends with a learned potential, and not DFT (132 atoms): 44 s on one shared H100.", "rev-vdW-DF2 force constants of an adsorbate by finite differences in our DFT code, 4 runs (132 atoms): 905 to 1,566 s each on 16 vCPUs (AMD EPYC, Intel Xeon)."]}